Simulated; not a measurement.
{"film": "amorphous In–Ga–Zn oxide (In:Ga:Zn = 3:2:1)", "defect": "one added H", "method": "Plane-wave PAW DFT in VASP 6.6.1, with the potentials In_d, Ga_d_GW, Zn, O and H, at 450 eV, in a periodic amorphous cell of about 72 metal atoms, made self-consistent at the one k-point (¼, ¼, ¼). Each run begins with a rough one in PBEsol, which in a charged cell gives a BRMIX warning, as it starts from neutral atoms. Every run is a single point at a structure that r²SCAN relaxed in our DFT code, in a cell that a learned potential had quenched. A defect's structure is a minimum from a search about one site. It needn't be the lowest there, nor its charge the stable one. The cell has one defect for about 100 O, and a uniform background cancels any charge. Its O are matched to the perfect film's by the least movement, which also names any vacant site, and a distance from the defect is from the nearest of that site and its H. The O K edge is the absorption of X-rays by one O's 1s electron, in the dipole approximation, as the mean of three polarisations. The cell is made self-consistent, without spin, with a whole 1s electron or half of one taken from that O and from the cell, in the meta-GGA r²SCAN or LAK. With that density held, the empty levels are found at four special k-points. A line's energy is its level, plus the cost in total energy of the whole hole in the same functional, plus one constant for each method, which puts crystalline ZnO's highest peak at 537.6 eV, the median of seven published spectra, which span 1.1 eV. Lines are Gaussians, 1 eV wide at half height, and there are no vibrations or excitations of a second electron. Everything is for 528 to 548 eV. The edge is where the cross-section first reaches 0.25 Mb, the mean energy is weighted by it, and a peak is a maximum that stands out by 3% of the highest. An initial-state shift is the depth of r²SCAN's 1s level with no hole, less the mean in the perfect cell. For that, the levels of the half of the atoms that lie furthest from the defect are aligned with the perfect cell's. The O is the hydroxyl's, or at a vacancy the one within 4 Å whose level the vacancy changes most, up or down. It's compared with the O at the same site of the perfect film. A film's spectrum would be the mean over all its O. The initial-state shifts aren't corrected for the charged defect's periodic images or background. In, Ga and Zn count as bonded to O within 2.65, 2.35 and 2.5 Å, and to H within 2.45, 2.2 and 2.25, and H to O within 1.3.", "film's_making": "The film is modelled by 8 cubic, periodic and stoichiometric cells of 174 atoms, with no surface and no hydrogen of their own. A learned potential cooled each from a melt, at 10 K/ps from 1,900 to 700 K, at no pressure. r²SCAN relaxed the cells to zero pressure, though a cube keeps a shear stress of about 1 GPa, and aged them: it put a vacancy (neutral, and +2) or a proton at each O, or a hydride beside each metal atom, relaxed, undid that and relaxed again, and kept any form that was over 0.04 eV lower with no O–O or metal–metal bond. A wider search can still find lower ones. A sputtered or ALD film isn't made so, and its structure may differ.", "known_errors": "At three sites in r²SCAN with a whole hole, a 3×3×3 mesh in place of the four k-points changed the cross-section by 1% on average, and moved the edge and peaks by at most 0.1 eV, though a faint peak can come or go. No larger cell was tried, and no second code has repeated a spectrum.", "lab_check": "Six measured peaks of crystalline β-Ga₂O₃, In₂O₃ and Mg(OH)₂ were compared with our nearest ones. On the scale that we had fixed beforehand, from the highest peaks of ZnO and MgO, r²SCAN's with a whole hole were 1.0 eV off on average, or 30% of the peaks' spacing, which misses our bar of 15%. That matched different peaks of MgO, so after seeing the spectra we set the scale here on ZnO alone. On it the miss is 0.5 eV (15%) with a whole hole in either functional, which is no fresh test. Half a hole does as well on the oxides, but gives no separate first peak in the hydroxide. The heights weren't checked, and we found no measured spectrum of a film like these or of a defect.", "series": "O K edges: added H atoms in amorphous In–Ga–Zn oxide (In:Ga:Zn = 3:2:1)", "cell": {"name": "cell 4, site 167", "atoms_with_no_defect": "In36 Ga24 Zn12 O102", "side_Å": 13.03, "film's_density_g/cm³": 6.15}, "charge": "+1", "hydrogen_is": "a hydroxyl", "atoms_within_4_Å_of_the_defect_or_described_below,_by_their_numbers_in_this_cell,_xyz_in_Å": "H 174: 0.00 0.00 0.00; O 121: -0.55 -0.13 0.80; O 80: 0.87 -0.14 -1.50; Zn 63: -2.39 -0.38 0.22; Ga 59: 0.10 -1.80 -1.66; Zn 65: 0.35 0.04 2.49; O 138: 0.82 2.62 0.13; O 90: -1.75 -1.66 -1.45; In 26: 2.35 1.49 -0.88; O 159: -1.58 1.43 -2.11; O 155: 1.18 -2.78 -0.50; In 21: -1.07 2.86 -0.65; In 19: 0.23 0.96 -3.20; O 133: 1.90 1.29 2.45; O 167: -2.64 2.21 0.65; O 74: 3.48 -0.49 0.02; In 28: 2.61 -2.26 0.98; Ga 56: 1.24 2.88 1.89; O 91: 1.48 2.41 -2.55; O 129: -1.16 0.38 3.70; O 169: 0.99 -1.49 3.56", "O": "atom 121", "is": "a hydroxyl's O", "neighbours_(and_how_many_O_each_metal_has)": "Zn at 1.93 Å (4 O), Zn at 1.94 Å (4 O); H at 0.983 Å", "from_the_defect_Å": 0.98, "in_the_perfect_film": "Ga at 1.84 Å (4 O), Zn at 1.91 Å (4 O), Zn at 1.92 Å (5 O)", "moved_from_there_Å": 0.28, "initial-state_shift_in_r²SCAN_eV": 0.04, "of_which_the_change_from_the_perfect_film_eV": 0.47, "absorption_in_the_perfect_film": {"cross-section_in_Mb_at_every_0.5_eV_from_528_eV": {"r²SCAN, whole hole": "0.00 0.00 0.00 0.00 0.00 0.02 0.05 0.12 0.21 0.32 0.46 0.66 0.88 1.05 1.05 1.00 0.93 0.79 0.75 0.87 0.88 0.69 0.55 0.50 0.48 0.45 0.42 0.42 0.48 0.50 0.50 0.44 0.36 0.35 0.34 0.31 0.31 0.32 0.34 0.35 0.36", "r²SCAN, half a hole": "0.00 0.00 0.00 0.00 0.02 0.05 0.09 0.15 0.21 0.27 0.36 0.50 0.72 0.95 1.09 1.09 0.98 0.87 0.90 1.03 1.07 0.96 0.83 0.73 0.64 0.57 0.51 0.55 0.59 0.62 0.62 0.53 0.47 0.44 0.39 0.36 0.37 0.39 0.40 0.40 0.39", "LAK, whole hole": "0.00 0.00 0.00 0.00 0.00 0.02 0.06 0.14 0.24 0.35 0.50 0.67 0.88 1.06 1.06 0.99 0.88 0.75 0.74 0.84 0.82 0.63 0.51 0.48 0.46 0.43 0.41 0.40 0.45 0.48 0.47 0.42 0.36 0.35 0.34 0.31 0.30 0.31 0.33 0.35 0.36"}, "peaks_in_eV_(and_Mb)": {"r²SCAN, whole hole": "534.7 (1.07), 537.7 (0.91), 542.7 (0.50)", "r²SCAN, half a hole": "535.2 (1.10), 537.8 (1.08), 542.7 (0.63)", "LAK, whole hole": "534.7 (1.08), 537.7 (0.86), 542.6 (0.48)"}, "edge_eV": {"r²SCAN, whole hole": 532.19, "r²SCAN, half a hole": 532.35, "LAK, whole hole": 532.07}, "mean_energy_eV": {"r²SCAN, whole hole": 538.63, "r²SCAN, half a hole": 538.99, "LAK, whole hole": 538.55}}, "absorption_with_the_defect": {"cross-section_in_Mb_at_every_0.5_eV_from_528_eV": {"r²SCAN, whole hole": "0.00 0.00 0.00 0.00 0.00 0.00 0.00 0.02 0.05 0.11 0.18 0.26 0.35 0.48 0.65 0.81 0.91 0.95 1.05 1.18 1.27 1.22 1.00 0.79 0.74 0.78 0.69 0.56 0.50 0.47 0.49 0.51 0.48 0.42 0.37 0.35 0.35 0.33 0.32 0.33 0.35", "r²SCAN, half a hole": "0.00 0.00 0.00 0.00 0.00 0.00 0.02 0.04 0.08 0.13 0.17 0.21 0.27 0.37 0.53 0.70 0.82 0.80 0.73 0.75 0.89 1.04 1.10 0.98 0.99 1.11 1.11 0.99 0.80 0.71 0.74 0.75 0.66 0.54 0.49 0.46 0.44 0.41 0.40 0.42 0.43", "LAK, whole hole": "0.00 0.00 0.00 0.00 0.00 0.00 0.00 0.02 0.05 0.11 0.18 0.26 0.36 0.48 0.63 0.83 0.96 0.96 1.01 1.17 1.26 1.21 1.00 0.77 0.70 0.74 0.68 0.54 0.48 0.46 0.47 0.50 0.48 0.43 0.37 0.35 0.34 0.33 0.32 0.32 0.34"}, "peaks_in_eV_(and_Mb)": {"r²SCAN, whole hole": "538.1 (1.28), 540.5 (0.78), 543.4 (0.51)", "r²SCAN, half a hole": "536.1 (0.83), 538.9 (1.11), 540.7 (1.13), 543.3 (0.76)", "LAK, whole hole": "538.1 (1.26), 540.6 (0.74), 543.6 (0.50)"}, "edge_eV": {"r²SCAN, whole hole": 533.46, "r²SCAN, half a hole": 533.86, "LAK, whole hole": 533.42}, "mean_energy_eV": {"r²SCAN, whole hole": 539.51, "r²SCAN, half a hole": 540.25, "LAK, whole hole": 539.48}}, "change_from_the_perfect_film_eV": {"edge": {"r²SCAN, whole hole": 1.27, "r²SCAN, half a hole": 1.52, "LAK, whole hole": 1.35}, "mean energy": {"r²SCAN, whole hole": 0.88, "r²SCAN, half a hole": 1.26, "LAK, whole hole": 0.92}}, "run_times": ["r²SCAN ground state, with core levels and field gradients, in VASP, 2 runs (174 to 175 atoms): 516 to 548 s each on 16 vCPUs (AMD EPYC).", "r²SCAN single point with a core hole, and its absorption at that density, in VASP, 2 runs (174 to 175 atoms): 1,464 to 2,683 s each on 16 vCPUs (AMD EPYC).", "r²SCAN single point with half a core hole, and its absorption at that density, in VASP, 2 runs (174 to 175 atoms): 2,189 to 2,994 s each on 16 vCPUs (AMD EPYC).", "LAK single point with a core hole, and its absorption at that density, in VASP, 2 runs (174 to 175 atoms): 1,614 to 2,547 s each on 16 vCPUs (AMD EPYC).", "LAK ground state, with core levels and field gradients, in VASP, 2 runs (174 to 175 atoms): 743 to 793 s each on 16 vCPUs (AMD EPYC)."]}